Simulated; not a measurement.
{"formula": "Cs3Ac3USe8", "space_group": "R-3m", "property": "magnetic ground state among collinear orders", "method": {"name": "r²SCAN+rVV10", "program": "dft", "known_error": "On compounds of Ce, Yb and the actinides in our tests, it told rightly whether a magnet has a net moment or is an antiferromagnet in 29 of 41, and gave moments to 30 of 43 that have no magnetic order. Its competing phases and elements may have used any of our builds. Put on one zero, their energies agreed within 0.13 meV per atom in nine of ten, but about one magnetic run in fifty ended in another state."}, "notes": ["The moments are spins alone, and a site's is that within a sphere whose radius is about 0.4 of its atom's shortest bond.", "A partly filled 5f shell has several states in r²SCAN, and a calculation can end in one that is up to 0.1 eV per atom above the lowest, with another gap and another ranking of the magnetic orders.", "The moments on uranium are the spins alone, without the orbital moment, which opposes the spin and is usually as large or larger. The real moments on uranium, and their order, may be quite different, or they may vanish.", "The fillings of the 5f orbitals in these states weren't compared, so some of the difference between them may not be a coupling of the spins.", "r²SCAN puts the filled 5f levels of uranium too high and the empty ones too low, so the real gap may be much wider than r²SCAN's."], "caution": "Some of these results are doubtful; see the notes after them.", "structure": {"cell": {"a": 9.008, "c": 25.296}, "sites": [["Cs", "9d", 0.5, 0, 0.5], ["Ac", "9e", 0.5, 0, 0], ["U", "3a", 0, 0, 0], ["Se", "6c", 0, 0, 0.2669], ["Se", "18h", 0.1548, 0.8452, 0.0621]], "relaxed_in": "r²SCAN+rVV10", "starting_structure": "a calculated one from the Alexandria database"}, "values": {"magnetic_order": "antiferromagnetic", "kind_of_order_is_decided_in_this_method": false, "net_moment_μB_per_formula_unit": 0.0, "site_moments_μB": {"U": [2.02, -2.02]}, "list_of_orders_from_another_structure_or_filling": [{"order": "the ground state's order (spins opposed in half of the U–U pairs at 9.00 Å and none at 9.90 Å)", "energy_meV_per_magnetic_atom": -24}, {"order": "spins opposed in none of the U–U pairs at 9.00 Å and all at 9.90 Å", "energy_meV_per_magnetic_atom": -0.5}, {"order": "parallel spins", "energy_meV_per_magnetic_atom": 0}, {"order": "spins opposed in all of the U–U pairs at 9.00 Å and none at 9.90 Å", "energy_meV_per_magnetic_atom": 0.8}]}, "ground_state": {"method": "r²SCAN+rVV10", "program": "dft", "energy_above_hull_meV_per_atom": 33}, "notes_on_the_results": {"notes": ["Its opposed spins lie so far apart that its lead over parallel ones probably comes from another filling of the orbitals, and not from their coupling, so the kind of order isn't decided.", "By their coarse meshes of k-points, the list's energies can be several meV off.", "The runs in the list of orders had another structure, spin state or filling of the orbitals than the ground state, so their energies don't measure the coupling of its spins.", "Spins are opposed in 2/3 of the U–U pairs at 9.01 Å and in 1/3 at 9.91 Å. The spins form alternating (101) layers, 7.5 Å apart. With its spins parallel, the net moment is 2.00 μB per formula unit, which counts the spin outside the spheres too.", "This is the lowest state found from 12 collinear starts. The list's distances and energies, per U, are from rougher runs with fewer k-points, on one structure close to the final one. With the two compared states relaxed and with the full k-points, this state lies 25 meV per U below parallel spins. The list leaves out further states, from +0.9 up.", "Parallel spins gain 130 meV per U on leaving the crystal's symmetry, under which the electrons share a degenerate level's orbitals equally. That comes from filling some of those orbitals rather than others, together with the distortion, and mostly from the filling if the atoms hardly move. The comparison of the orders allows for it.", "Spin–orbit coupling, which the search of orders leaves out, splits an f shell's levels by itself, so the real crystal may gain nothing by distorting.", "A further run with spin–orbit coupling didn't finish."]}}